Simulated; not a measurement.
{"material": "amorphous Al₈₃Nb₁₇ oxide", "family": "optical oxide films and glasses", "design": {"base": "Al", "second": "Nb", "second_percent": 17, "third": null, "third_percent": 0, "fourth": null, "fourth_percent": 0}, "nominal_atomic_percent": {"Al": 31.09, "Nb": 6.37, "O": 62.55}, "method": "One cell of this glass, which learned potentials quenched from the melt and DFT then relaxed. One cell's values scatter about the glass's. Springs kept the hot anions from pairing. So fast a quench leaves more disorder than a real glass has, and the composition may really crystallise or unmix. VASP then calculated the cells in r²SCAN+rVV10 at one k-point, without spin. A cell counts as relaxed if no force is over 0.15 eV/Å. A learned potential proposes how the ions follow a strain or a field, and directions in which it slides are pinned. That can leave one cell's modulus a fifth too high. The moduli are Voigt's averages, an upper bound. Neighbours are counted within 1.32 times the cation's usual distance to its three nearest anions, and their means are over the cations. The mean bond length averages each kind of bond's median. The formation energy is from the elements' crystals and molecules, whose runs had their own cutoff and k-meshes, with no correction. The electrons' responses are plain r²SCAN's. The spectrum is of independent electrons on a finer mesh, with the empty bands raised by HSE06's shift. Tauc's line is fitted where α is 30,000 to 200,000 per cm, and no gap is given where it ends well below the cells' lowest transitions. The index is at 633 nm, from ε∞ in a finite field, with that spectrum's dispersion.", "check_against_measurements": {"summary": "Against measurements on dense films and bulk glasses of oxides and oxynitrides, this method's mean error, and its root-mean-square error in a change, were: density 1% low and 5% (45 cases); Young's modulus 18% low and 21% (29 cases); index 1% high and 3% (34 cases); dielectric constant κ 3% low and 37% (76 cases); Tauc gap 13% low and 23% (31 cases, and 1 with no value). Over amorphous materials of all sorts, they were 1% high and 2% for 50 bond lengths, and 1% high and 13% for 53 coordination numbers. No formation energy or thermal conductivity was compared.", "properties": {"density": {"bar": "met", "least_change_taken_as_resolved": "12%"}, "Young's modulus": {"bar": "missed, with an error in a change of 21% (23% among films), against a bar of 11% and 64% for predicting no change", "least_change_taken_as_resolved": "26%"}, "refractive index": {"bar": "missed, with an error in a change of 4.1% among films, against a bar of 3.5% and 19% for predicting no change", "least_change_taken_as_resolved": "7%"}, "dielectric constant κ": {"bar": "missed, with an error in a change of 37% (45% among films), against a bar of 15% and 90% for predicting no change", "least_change_taken_as_resolved": "57%"}, "Tauc gap": {"bar": "missed, with an error in a change of 23%, against a bar of 9% and 39% for predicting no change", "least_change_taken_as_resolved": "26%"}, "mean bond length": {"bar": "missed, with an error in a change of 2.7% among films, against a bar of 2% and 22% for predicting no change", "least_change_taken_as_resolved": "4%"}, "mean coordination number": {"bar": "missed, with an error in a change of 13% (15% among films), against a bar of 10% and 69% for predicting no change", "least_change_taken_as_resolved": "17%"}}}, "atoms_in_the_cell": {"Al": 32, "Nb": 6, "O": 63}, "density_g_per_cm3": 3.728, "youngs_modulus_gpa": 161.309, "mean_coordination": 4.974, "mean_bond_length_angstrom": 1.854, "formation_energy_ev_per_atom": -3.149, "static_dielectric_constant": 12.664, "refractive_index": 1.83, "tauc_gap_ev": 4.525, "bulk_modulus_gpa": 117.893, "shear_modulus_gpa": 63.41, "electronic_dielectric_constant": 3.26, "hse06_gap_between_levels_at_gamma_ev": 4.181, "failures": [], "structure_from_the_learned_potential": {"cubic_cell_side_angstrom": 10.306, "positions_angstrom": {"Al": [[1.628, 3.273, 0.69], [7.461, 8.784, 1.725], [0.31, 5.169, 2.651], [6.658, 1.259, 8.897], [2.512, 4.893, 8.249], [0.036, 10.012, 4.557], [2.101, 9.877, 7.122], [2.443, 3.556, 3.417], [7.891, 1.597, 3.928], [10.16, 5.635, 9.852], [8.548, 9.422, 7.22], [2.517, 0.916, 4.139], [3.828, 8.225, 5.205], [1.212, 8.573, 9.845], [7.12, 1.302, 1.374], [0.419, 1.158, 8.779], [8.602, 5.195, 5.179], [3.978, 1.721, 1.389], [5.172, 3.456, 7.424], [7.464, 3.845, 9.736], [4.317, 5.214, 5.283], [6.211, 7.368, 3.871], [5.981, 6.789, 10.242], [0.295, 2.379, 5.657], [3.867, 7.88, 8.232], [5.059, 9.844, 3.195], [9.594, 4.086, 7.482], [8.042, 5.949, 1.933], [5.12, 9.699, 0.184], [3.536, 1.812, 8.754], [9.098, 7.739, 4.473], [1.823, 8.198, 2.694]], "Nb": [[5.902, 4.024, 2.731], [10.168, 0.823, 1.496], [6.782, 6.399, 7.205], [5.503, 0.396, 6.014], [1.283, 5.91, 5.799], [2.882, 6.082, 0.75]], "O": [[1.506, 0.042, 5.509], [9.04, 5.429, 3.476], [1.874, 2.486, 4.855], [6.512, 3.0, 8.41], [0.882, 3.507, 2.32], [1.515, 4.743, 9.947], [8.974, 9.198, 5.475], [3.71, 3.592, 8.445], [2.982, 5.028, 6.443], [0.2, 7.255, 9.517], [9.064, 4.419, 9.165], [4.936, 0.832, 9.41], [4.547, 6.751, 4.506], [3.002, 1.997, 2.759], [6.44, 5.786, 2.97], [7.148, 3.299, 3.82], [2.232, 7.487, 5.833], [7.137, 4.481, 1.091], [4.267, 4.092, 3.875], [8.665, 1.845, 2.226], [9.501, 1.327, 4.723], [9.923, 4.008, 5.595], [5.599, 2.445, 1.548], [0.984, 0.408, 2.981], [7.703, 1.988, 10.135], [0.332, 8.388, 3.711], [6.878, 1.338, 5.396], [4.304, 0.031, 1.589], [5.606, 4.664, 6.295], [7.011, 0.076, 7.618], [5.748, 8.408, 2.398], [3.048, 4.358, 1.563], [2.905, 2.148, 0.103], [9.088, 9.667, 1.623], [0.68, 10.202, 10.247], [7.315, 6.623, 5.231], [7.84, 7.825, 7.659], [2.111, 1.063, 8.081], [5.628, 8.974, 4.875], [9.651, 5.594, 1.205], [6.478, 5.609, 9.0], [3.834, 9.371, 6.683], [3.203, 6.344, 9.036], [1.615, 6.431, 2.266], [4.673, 6.242, 0.992], [5.034, 7.133, 7.105], [7.452, 7.236, 0.751], [10.035, 10.074, 7.859], [4.632, 1.756, 7.051], [4.325, 0.751, 4.493], [0.812, 5.16, 7.603], [8.096, 4.9, 6.871], [0.285, 2.215, 0.03], [6.759, 0.475, 2.977], [9.825, 6.584, 5.61], [5.051, 8.224, 9.563], [2.339, 8.203, 0.918], [7.981, 7.798, 3.149], [6.817, 10.02, 0.486], [3.145, 8.984, 3.666], [1.614, 5.066, 4.174], [2.315, 8.739, 8.473], [10.238, 2.408, 7.47]]}}, "structure_relaxed_by_dft": {"cubic_cell_side_angstrom": 10.266, "positions_angstrom": {"Al": [[1.658, 3.279, 0.695], [7.429, 8.766, 1.672], [0.344, 5.182, 2.666], [6.68, 1.184, 8.923], [2.524, 4.87, 8.2], [10.257, 9.868, 4.5], [1.921, 9.795, 7.107], [2.416, 3.537, 3.434], [7.859, 1.647, 3.973], [10.124, 5.597, 9.818], [8.58, 9.322, 7.14], [2.486, 0.877, 4.118], [3.779, 8.219, 5.186], [1.182, 8.552, 9.814], [7.12, 1.317, 1.405], [0.41, 1.135, 8.74], [8.337, 4.844, 5.018], [3.975, 1.768, 1.397], [5.18, 3.433, 7.418], [7.44, 3.831, 9.701], [4.303, 5.224, 5.274], [6.175, 7.391, 3.853], [5.954, 6.77, 10.14], [0.279, 2.289, 5.644], [3.852, 7.892, 8.142], [5.036, 9.852, 3.193], [9.532, 4.041, 7.415], [8.031, 6.03, 1.92], [5.057, 9.658, 0.192], [3.522, 1.788, 8.701], [9.036, 7.494, 4.438], [1.817, 8.179, 2.665]], "Nb": [[5.94, 4.048, 2.749], [10.098, 0.92, 1.507], [6.793, 6.344, 7.15], [5.477, 0.406, 6.016], [1.243, 5.909, 5.793], [2.895, 6.066, 0.72]], "O": [[1.466, 0.008, 5.447], [9.074, 5.585, 3.54], [1.858, 2.456, 4.855], [6.494, 2.934, 8.418], [0.865, 3.492, 2.314], [1.527, 4.747, 9.913], [8.894, 9.051, 5.393], [3.719, 3.58, 8.434], [2.987, 5.033, 6.423], [0.201, 7.214, 9.48], [9.027, 4.407, 9.112], [4.918, 0.806, 9.349], [4.518, 6.753, 4.473], [2.987, 1.995, 2.764], [6.397, 5.815, 2.925], [7.289, 3.515, 3.989], [2.221, 7.492, 5.847], [7.145, 4.473, 1.123], [4.295, 4.096, 3.847], [8.608, 1.957, 2.285], [9.441, 1.237, 4.716], [9.813, 3.895, 5.514], [5.604, 2.484, 1.576], [0.97, 0.374, 2.939], [7.743, 1.979, 10.133], [0.321, 8.263, 3.669], [6.819, 1.424, 5.415], [4.291, 0.08, 1.596], [5.591, 4.613, 6.251], [7.088, 0.064, 7.597], [5.728, 8.428, 2.365], [3.051, 4.328, 1.555], [2.903, 2.131, 0.099], [8.969, 9.747, 1.677], [0.535, 10.155, 10.186], [7.285, 6.546, 5.167], [7.85, 7.754, 7.639], [2.085, 1.06, 8.038], [5.62, 8.957, 4.848], [9.617, 5.576, 1.222], [6.462, 5.536, 8.959], [3.8, 9.329, 6.68], [3.205, 6.336, 8.975], [1.649, 6.411, 2.236], [4.685, 6.225, 0.975], [5.052, 7.093, 7.067], [7.424, 7.241, 0.68], [10.16, 9.937, 7.696], [4.592, 1.754, 7.03], [4.302, 0.757, 4.502], [0.82, 5.037, 7.551], [8.019, 4.794, 6.802], [0.313, 2.231, 0.027], [6.698, 0.567, 3.011], [9.807, 6.582, 5.766], [5.036, 8.206, 9.497], [2.34, 8.204, 0.9], [7.946, 7.752, 3.073], [6.762, 10.026, 0.466], [3.126, 8.989, 3.642], [1.594, 5.046, 4.158], [2.3, 8.714, 8.47], [10.119, 2.337, 7.443]]}}, "run_times": ["melt and quench on the learned potential PET-MAD-S 1.6 (with VASP's single points, to correct its pressure), 6 runs (96 to 102 atoms): 7,277 to 11,031 s each on 4 vCPUs (AMD EPYC).", "r²SCAN+rVV10 relaxation in VASP, 6 runs (96 to 102 atoms): 221 to 695 s each on 16 vCPUs (AMD EPYC, Intel Xeon).", "r²SCAN response to a field in VASP, 4 runs (96 to 102 atoms): 543 to 1,740 s each on 16 vCPUs (AMD EPYC, Intel Xeon).", "r²SCAN+rVV10 force constants in VASP, 4 runs (96 to 102 atoms): 363 to 715 s each on 16 vCPUs (AMD EPYC, Intel Xeon).", "r²SCAN+rVV10 elastic constants in VASP, 6 runs (96 to 102 atoms): 604 to 994 s each on 16 vCPUs (AMD EPYC, Intel Xeon).", "HSE06 levels in VASP, 4 runs (96 to 102 atoms): 122 to 198 s each on 16 vCPUs (AMD EPYC, Intel Xeon).", "r²SCAN optical spectrum in VASP, 4 runs (96 to 102 atoms): 455 to 905 s each on 16 vCPUs (AMD EPYC)."]}